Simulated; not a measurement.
{"formula": "Pb2(OH)2BrCl", "space_group": "Cm", "property": "refractive index and optical absorption", "method": {"name": "r²SCAN by independent particles, moved to HSE06's gap, without excitons, local fields, phonons or spin–orbit coupling", "program": "dft", "known_error": "In our tests on 54 crystals with direct gaps over 1.2 eV, it missed the refractive index measured below the gap by 3% on average, while Abbe numbers were about a quarter too high, and absorption near the edge was often only half the measured."}, "notes": ["If p, d or f levels of Pb form a band edge, spin–orbit coupling mixes them, which can shrink the spread between polarisations.", "The onsets share the error of HSE06's gap. In our tests on ten halides of Tl or Pb, HSE06 without spin–orbit coupling missed the measured gap by 0.3 eV on average, either way.", "In our tests on five halides of Tl or Pb, HSE06's gap with the coupling was 0.4 to 1.0 eV narrower than the measured one.", "Coordinates of k are in the reciprocal axes of the conventional cell.", "The remaining notes are on the crystal's structure and ground state.", "The gap in r²SCAN is typically 20 to 30% too narrow, by our tests.", "With spin–orbit coupling a gap in r²SCAN is usually too narrow, so it needn't be nearer the real one than the gap without."], "caution": "Some of these results are doubtful; see the notes after them.", "structure": {"cell": {"a": 11.16, "b": 4.069, "c": 7.395, "beta": 117.39}, "sites": [["Pb", "2a", 0, 0, 0], ["Pb", "2a", 0.3459, 0, 0.4904], ["O", "2a", 0.3772, 0, 0.8309], ["O", "2a", 0.9683, 0, 0.6552], ["H", "2a", 0.048, 0, 0.6349], ["H", "2a", 0.2958, 0, 0.8465], ["Br", "2a", 0.738, 0, 0.0506], ["Cl", "2a", 0.6045, 0, 0.4371]], "relaxed_in": "r²SCAN", "starting_structure": "a calculated one from the Open Quantum Materials Database"}, "values": {"refractive_index_at_long_wavelengths": 2.11, "electronic_permittivity": 4.45, "refractive_index_at_589_nm": 2.19, "refractive_index_at_589_nm_by_polarisation": {"perpendicular to the ab plane": 2.08, "along b": 2.18, "along a": 2.31}, "birefringence_at_long_wavelengths": 0.193, "birefringence_at_589_nm": 0.237, "abbe_number": 18, "onset_of_direct_absorption_at_1_per_μm_eV": 3.61, "onset_above_band_gap_eV": 0.02, "onset_of_direct_absorption_at_10_per_μm_eV": 4.5, "direct_absorption_at_589_nm_per_μm": 0, "efficiency_of_an_ideal_solar_cell_0.5_μm_thick_by_direct_absorption_percent": 0.8}, "ground_state": {"method": "r²SCAN", "program": "dft", "energy_above_hull_meV_per_atom": 5, "magnetic_order": "none"}, "notes_on_the_results": {"notes": ["Every transition is moved up by 0.44 eV, which makes the least direct gap 3.59 eV, as in HSE06. That is also its band gap.", "The transition across r²SCAN's least direct gap, at a point near k = (1.01, 0, −0.35), is allowed: its Kane energy 2|p|²/m is 1.73 eV, as a mean over polarisations.", "Some polarisation reaches 1 per μm at 3.59 eV, and at 4.34 eV all of them do, a spread of 0.75 eV. The first polarisation lies nearly perpendicular to the bc plane and the last along b, 90° apart.", "Up to 11 eV, the mean ε₂, smoothed by 0.1 eV, has a peak of 7.3 at 6.1 eV.", "Spin–orbit coupling, which is left out, narrows the least direct gap by 0.36 eV, and may move the onsets by as much."]}, "run_times": {"this_property": ["HSE06 single point with band energies (8 atoms, 36 k-points, bands at 5 k-points): 18 s on 16 vCPUs (Intel Xeon).", "r²SCAN single point with independent-particle optics (8 atoms, 108 k-points, 58 bands, k·p interpolation between the k-points): 68 s on 4 vCPUs (Intel Xeon).", "r²SCAN single point with independent-particle optics (8 atoms, 108 k-points, 1 k-point for the optics, 15 empty bands): 26 s on 4 vCPUs (Intel Xeon).", "Together these used 11 vCPU-minutes."]}}